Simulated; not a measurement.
{"formula": "Ba2ZnOsO6", "space_group": "Fm-3m", "property": "phonon-limited electrical resistivity", "method": {"name": "Harmonic phonons and their coupling to each spin's electrons by linear response in PBEsol, without spin–orbit coupling, and then the Boltzmann equation with the spins held in the ground state's order, whose result our own script scales to the converged plasma energies", "program": "dft", "known_error": "It leaves out magnons and disorder of the spins, and in our tests it gave 0.24 to 0.79 times the measured resistivities of seven magnets that are ordered at 300 K, and Fe's current a polarisation of 21%, against 77% measured in a film (arXiv:2412.20531)."}, "notes": ["The mesh of phonons stands for a supercell 11 Å wide.", "Magnons and disorder of the spins are left out. They add to the resistivity and mix the two spins' currents, the more so the nearer the ordering temperature is, which isn't calculated here. Spin–orbit coupling, which mixes the spins, is left out too, and may matter with Os.", "A magnet's phonons are interpolated plainly, with no correction from the mesh for the Fermi surface, which can put λ a fifth or more off.", "These numbers are for spins that are held in order, which can itself make directions differ. If the real crystal orders only below 300 K, or not at all, then at 300 K its current isn't polarised, and any disordered moments may scatter more than the phonons do.", "It's in PBEsol since we don't run r²SCAN's linear response on magnets.", "The remaining notes are on the crystal's structure and ground state.", "Without a U, r²SCAN can turn an insulating oxide or halide with moments into a metal.", "The magnetic orders were compared without spin–orbit coupling, which is strong on Os, and can change which is lowest.", "r²SCAN can give a metal moments that are too large, or that the real one lacks, and can choose the wrong order."], "caution": "Some of these results are doubtful; see the notes after them.", "structure": {"cell": {"a": 8.092}, "sites": [["Ba", "8c", 0.25, 0.25, 0.25], ["Zn", "4a", 0, 0, 0], ["Os", "4b", 0.5, 0.5, 0.5], ["O", "24e", 0.2613, 0, 0]], "relaxed_in": "r²SCAN", "starting_structure": "a calculated one from the Open Quantum Materials Database"}, "values": {"resistivity_300K_microohm_cm": 140, "current_weighted_mean_free_path_300K_nm": null, "size_of_the_currents_spin_polarisation_percent": null, "carriers_by_spin": {"majority": {"plasma_energy_eV": 1.6, "states_at_fermi_level_per_eV_per_atom": 0.48, "electron_phonon_coupling_lambda": 0.55, "transport_electron_phonon_coupling": 0.58}, "minority": {"plasma_energy_eV": 0.1, "states_at_fermi_level_per_eV_per_atom": 0.005, "electron_phonon_coupling_lambda": null, "transport_electron_phonon_coupling": null}}}, "ground_state": {"method": "r²SCAN", "program": "dft", "energy_above_hull_meV_per_atom": 0, "magnetic_order": "ferromagnetic"}, "notes_on_the_results": {"notes": ["The values aren't for the structure given, but for the one to which it relaxes again in PBEsol, where its volume is 1.9% smaller. The moments within its atoms' spheres are 3% below the ground state's, and its net moment is 1.99 μB per formula unit, against the ground state's 2.00.", "The mean free path, weighted by the current, comes out at 24.5 nm, far over the 1.40 that λ_tr and the carriers' speeds give, so it isn't among the values. A few carriers with next to nowhere to scatter to probably swamp its mean, and may make the resistivity too low. The main carriers' path is so short that a real crystal's resistivity would begin to saturate.", "The current's spin polarisation isn't settled on the Fermi surface's mesh, and is left out.", "Any mean free path isn't scaled to the converged plasma energies, and its convergence wasn't checked. With an eighth of the points on the mesh for the Fermi surface, the resistivity differs by 27%. For any spin that carries much of the current, the full mesh's density of states is within 3% of the converged one. The phonons' own mesh wasn't refined.", "One spin's pockets are too small for the mesh, so its coupling isn't given.", "The remaining notes are on the crystal's structure and ground state.", "The Os ions lie on a symmetry axis and, by a rough count from the net moment, may have their d level partly filled. Uniform strains that split it led to no clearly lower state, but no run started from a Jahn–Teller distortion that alternates from ion to ion. So r²SCAN could have missed a gap that needs such a distortion, or an order of the orbitals or charges."]}, "run_times": {"this_property": ["PBEsol single point, 2 runs (10 atoms, spin-polarised): 9 s (4×4×4 k-mesh) and 20 s (9×9×9 k-mesh) on 4 vCPUs (Intel Xeon).", "PBEsol relaxation (10 atoms, 7×7×7 k-mesh, spin-polarised, 5 steps): 19 s on 4 vCPUs (Intel Xeon).", "PBEsol DFPT electron–phonon coupling with its ground state and Boltzmann resistivity (10 atoms, 6×6×6 k-mesh, 2×2×2 q-mesh, 16×16×16 fine k- and q-mesh, spin-polarised): 9.5 min on 16 vCPUs (Intel Xeon).", "Together these used 2.6 vCPU-hours."]}}